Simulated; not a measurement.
{"material": "amorphous Sb₃₃Ge₃₂S₃₅", "nominal_atomic_percent": {"Ge": 32.0, "S": 35.0, "Sb": 33.0}, "how_its_cells_were_made": "A learned potential (a NEP) cooled 6 melts of about 100 atoms (starting temperature 1200 K) at 0.7 K/ps, under 0.3 GPa, and another, PET-MAD, annealed them. VASP, in r²SCAN+rVV10 without spin, then relaxed each glass's atoms and volume at 0 K. The melts were cooled under a load, which was chosen to bring six trial glasses near their measured densities. So fast a quench leaves more disorder than a real glass has, and the composition may really crystallise or unmix.", "cells": 6, "density": {"method": "The volume that VASP's r²SCAN+rVV10 gave after the learned potential's quench.", "known_error": "It was about 4% under the measured density in 32 chalcogenide glasses and films.", "g_per_cm3": 4.58}, "thermal_conductivity": {"method": "Calculated by the harmonic theory of Allen and Feldman, in r²SCAN+rVV10 without spin, by our plane-wave PAW DFT code. That relaxed each cell's atoms again at its volume, to 0.003 eV/Å, and found its force constants by perturbation theory, at 300 eV and Γ. They were interpolated to 4×4×4 wavevectors. The long-ranged forces of the Born charges are left out in every cell, where the filled and empty levels at that k-point, which may be a defect's, lie within 0.5 eV, and the levels there are smeared by 0.05 eV. A mode's diffusivity sums its couplings to the others by the heat flux, and we gave that sum's delta function a Gaussian's standard deviation of 0.45 to 0.49 meV, which is four spacings of the lower half of the modes. The modes have Bose–Einstein statistics, and the structure is frozen at every temperature. Anharmonicity, the long free paths of sound waves, any electrons' heat and a film's interfaces are left out.", "known_error": "It usually reads low, and it failed its check on changes. For about 35 chalcogenide glasses and films at room temperature, it gave a median of about 0.75 of the measured value, and 0.6 to 1.15 for eight in ten. Most bulk selenides read about 0.7, as did Ge₂Sb₂Te₅, the best-measured film, while one laboratory's films and two Te-rich glasses mostly read high. It followed the changes among bulk Ge–Ga–Se glasses, but among like tellurides it did worse than assuming none. Other temperatures are unchecked, and many such glasses soften or crystallise below 600 K.", "numerical_tests": "In tests on about ten chalcogenide cells, another k-point moved the value at 300 K by up to 4%, and the recommended 500 eV by about 1% at most. Leaving out the Born charges' forces lowered it by 2 to 6%. VASP's force constants, with our own sum, gave 7% more in one cell. Twice the atoms moved GeSe₂'s by −1 ± 3%.", "at_300_k_w_per_m_k": 0.176, "its_standard_error_over_the_cells": 0.002, "by_cell_at_300_k_w_per_m_k": {"1": 0.17, "2": 0.179, "3": 0.168, "4": 0.184, "5": 0.174, "6": 0.18}, "thermal_diffusivity_at_300_k_mm2_per_s": 0.123, "by_temperature_w_per_m_k": {"100 K": 0.156, "150 K": 0.167, "200 K": 0.172, "250 K": 0.174, "300 K": 0.176, "400 K": 0.177, "500 K": 0.178, "600 K": 0.178}}, "minimum_thermal_conductivity": {"method": "Cahill and Pohl's formula, for comparison, with the speeds of sound from Voigt's averages of VASP's r²SCAN+rVV10 elastic constants. For those a learned potential proposed how the ions follow a strain.", "known_error": "It reads high. For about 35 chalcogenides, the value at 300 K was a median 1.3 times the measured one, and 1.1 to 2.1 for eight in ten. Such cells' Young's moduli average about 14% under the measured ones, so the speeds are probably a little low.", "longitudinal_and_transverse_speeds_km_per_s": [2.94, 1.66], "at_300_k_w_per_m_k": 0.38, "at_high_temperature_w_per_m_k": 0.39}, "thermodynamics": {"method": "Our harmonic sums over the same r²SCAN+rVV10 modes of our DFT code, at constant volume.", "known_error": "They weren't checked against measurements. They leave out anharmonicity, expansion, the glass transition and the configurational entropy.", "heat_capacity_j_per_g_k": {"100 K": 0.215, "150 K": 0.263, "200 K": 0.289, "250 K": 0.303, "300 K": 0.312, "400 K": 0.321, "500 K": 0.326, "600 K": 0.328}, "vibrational_entropy_at_300_k_j_per_k_and_mole_of_atoms": 37.5, "zero_point_energy_mev_per_atom": 30.8}, "vibrations": {"method": "Our sums over the same harmonic r²SCAN+rVV10 modes and Allen–Feldman diffusivities of our DFT code, with the cells pooled. A participation ratio is 1 where all atoms share a mode's energy equally.", "known_error": "They weren't checked against measurements. In four cells of various glasses, VASP's wavenumbers agreed within about 5 cm⁻¹ (root mean square). So small a cell describes the lowest band poorly, and overstates a localised mode's participation ratio.", "columns": ["per cent of the modes", "their mean diffusivity in mm²/s", "per cent of the conductivity at 300 K", "their mean participation ratio at Γ"], "by_wavenumber_per_cm": {"0 to 50": [11.3, 0.358, 35.2, 0.37], "50 to 100": [22.8, 0.199, 39.1, 0.43], "100 to 150": [19.0, 0.1, 16.0, 0.32], "150 to 200": [14.6, 0.046, 5.6, 0.21], "200 to 250": [8.6, 0.016, 1.1, 0.08], "250 to 300": [7.0, 0.019, 1.0, 0.06], "300 to 350": [9.4, 0.02, 1.3, 0.08], "350 to 400": [6.5, 0.015, 0.7, 0.07], "400 to 450": [0.8, 0.005, 0.0, 0.04]}}, "run_times": ["r²SCAN+rVV10 relaxation, perturbation theory and Allen–Feldman sums in our DFT code, 6 runs (97 to 103 atoms): 579 to 761 s each on 16 vCPUs (AMD EPYC)."]}